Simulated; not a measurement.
{"formula": "Sr2ScSnO6", "space_group": "Fm-3m", "property": "band gap", "method": {"name": "HSE06, without phonons or spin–orbit coupling", "program": "dft", "known_error": "In our tests HSE06 and r²SCAN disagreed on which magnets are half-metals, as on Co₂MnSi and Co₂FeSi, and we have no test of one spin's gap against measurement."}, "notes": ["HSE06 exaggerates a metal's splitting of the spins, and can make a half-metal of one that really has no such gap, or no moments.", "The calculation keeps the crystal's symmetry, so it could miss a gap that needs orbitals or charges to order, or atoms to pair.", "The remaining notes are on the crystal's structure and ground state.", "r²SCAN can give a metal moments that are too large, or that the real one lacks, and can choose the wrong order."], "caution": "The crystal's structure or ground state is in some doubt; see the notes after the results.", "values": {"band_gap_eV": 0.0, "gap_of_one_spin_eV": 6.36, "sizes_of_the_largest_moments_within_atomic_spheres_μB": {"O": 0.18}}, "structure": {"cell": {"a": 8.17}, "sites": [["Sr", "8c", 0.25, 0.25, 0.25], ["Sc", "4a", 0, 0, 0], ["Sn", "4b", 0.5, 0.5, 0.5], ["O", "24e", 0.2518, 0, 0]], "relaxed_in": "r²SCAN", "starting_structure": "a calculated one from the Alexandria database"}, "ground_state": {"method": "r²SCAN", "program": "dft", "energy_above_hull_meV_per_atom": 78, "band_gap_eV": 0.0, "band_gap_with_spin_orbit_eV": 0.0, "magnetic_order": "ferromagnetic"}, "notes_on_the_results": {"notes": ["It is a half-metal in HSE06: the majority spin has a gap of 6.36 eV, with the Fermi level about 0.5 eV above the gap's lower edge.", "In r²SCAN it is a half-metal too.", "The remaining notes are on the crystal's structure and ground state.", "The crystal's carriers and moments are those of holes in its anions' p bands. A functional without exact exchange spreads such holes too far, and so can a hybrid on the same symmetric structure. A real crystal would probably trap them, on single anions or in bonds between two, and not be a magnetic metal."]}, "run_times": {"this_property": ["HSE06 single point with band energies (10 atoms, 5×5×5 k-mesh, bands at 4 k-points, spin-polarised): 27 s on 16 vCPUs (AMD EPYC)."]}}